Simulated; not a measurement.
{"formula": "K2LiAlH6", "space_group": "R-3m", "property": "point defect", "of": {"defect": "Li vacancy"}, "method": {"name": "DD-RSH-CAM supercell at one k-point, with the atoms held where r²SCAN left them after a search in PBEsol, and corrected for its size", "program": "VASP 6.6.1, with our DFT code for the band gap and the permittivities, and pydefect 0.10.1 for the correction"}, "notes": ["Charges from +1 to −1 were calculated, in a supercell of 60 atoms whose images lie 9.6 Å apart. There, at one mean-value k-point, away from Γ, VASP relaxed eight defect structures with PBEsol, and then, with r²SCAN, the best at each charge that the defect held. A relaxation stops, often at its first step in the second functional, once it is predicted to gain under 4 meV more in the first or 8 meV in the second, and that gain is counted. One that runs out of steps may have up to 50 meV left. The size correction (after Kumagai and Oba) uses a static permittivity of 7.5 to 8.3 by axis.", "VASP then ran DD-RSH-CAM on four of the defect's structures and on the perfect cell, with the atoms held. Those are the states that were stable in r²SCAN or might become so, and the hybrid hasn't tested any other charge. The valence-band top is the perfect cell's highest level, moved by r²SCAN's step from its k-point to the true top, and the gap of 5.2 eV is DD-RSH-CAM's by our DFT code. DD-RSH-CAM's share of exact exchange falls from 100% at short range to 32% at long range, which is the inverse of the crystal's electronic permittivity, and is half way between at 0.4 Å.", "Only the nearest neighbours are listed, so longer bonds may be left out.", "The remaining notes are on the crystal's structure and ground state.", "The gap in r²SCAN is typically 20 to 30% too narrow, by our tests."], "caution": "Some of these results are doubtful; see the notes after them.", "structure": {"cell": {"a": 5.564, "c": 27.142}, "sites": [["K", "6c", 0, 0, 0.127], ["K", "6c", 0, 0, 0.2863], ["Li", "6c", 0, 0, 0.4075], ["Al", "3a", 0, 0, 0], ["Al", "3b", 0, 0, 0.5], ["H", "18h", 0.1445, 0.8555, 0.4608], ["H", "18h", 0.1512, 0.8488, 0.0372]], "relaxed_in": "r²SCAN", "starting_structure": "a calculated one from the Materials Project"}, "values": {"host_band_gap_eV": 5.16, "stable_charges": [1, -1], "further_charges_may_be_stable": true, "transition_levels": [{"charges": "+1/-1", "above_valence_band_eV": 2.6, "below_conduction_band_eV": 2.55}]}, "ground_state": {"method": "r²SCAN", "program": "our DFT code", "energy_above_hull_meV_per_atom": 0, "magnetic_order": "none"}, "notes_on_the_results": {"notes": ["As the Fermi level rises through the gap, the defect's charge goes from +1 to −1. (+1/−1) lies 2.60 eV above the valence-band top and 2.55 eV below the conduction-band bottom. It takes more than one electron at once (negative U), and there the charge 0 lies 1.14 eV higher.", "Counting from the valence-band top, the study from r²SCAN's energies, in HSE06's gap of 3.7 eV, has (+1/−1) at 1.59 eV. That puts (+1/−1) 2.09 eV below HSE06's conduction-band bottom.", "At a charge of −1, its 6 nearest H (at first 2.01 Å away) move about 0.15 Å outwards. At a charge of +1, one H atom nearby moves 2.5 Å, into the empty site, and then has 1 H at 0.75 Å, while one other H atom moves 2.1 Å towards the site.", "The study in r²SCAN has these doubts, which the hybrid hasn't tested. With the Fermi level at the valence-band top, Al on Li's site and a distant vacancy of Al together cost 1.9 eV less, so there this vacancy may turn into such a pair."], "on_the_method": {"known_error": "This sort of defect wasn't checked systematically, but donors' levels deeper than 0.1 eV were 0.4 eV from measured ones on average, and anion vacancies' 0.2 eV."}}, "run_times": {"this_property": ["Our DFT code, r²SCAN DFPT permittivity and Born charges with their ground state (20 atoms, 32 k-points, further k-points of its own for the field's response): 10 s on 16 vCPUs (AMD EPYC).", "Our DFT code, RPA@r²SCAN dielectric matrix at one q-point with its ground state (20 atoms, 4 k-points, 1,012 empty bands, 150 eV screening cutoff): 21 s on 16 vCPUs (Intel Xeon).", "Our DFT code, DD-RSH-CAM single point (20 atoms, 25 k-points): 23 s on 16 vCPUs (AMD EPYC).", "Our DFT code, DD-RSH-CAM's screened stand-in single point with band energies (20 atoms, 25 k-points, bands at 1 k-point): 17 s on 16 vCPUs (AMD EPYC).", "Our DFT code, r²SCAN single point (20 atoms, 32 k-points): 5 s on 4 vCPUs (AMD EPYC).", "Our DFT code, HSE06 single point with band energies (20 atoms, 25 k-points, bands at 1 k-point): 47 s on 16 vCPUs (AMD EPYC).", "Our DFT code, r²SCAN single point with band energies (20 atoms, 108 k-points, bands at 4 k-points): 7 s on 4 vCPUs (AMD EPYC).", "Our DFT code, r²SCAN DFPT Γ-point phonons, permittivity and Born charges with their ground state (20 atoms, 32 k-points, further k-points of its own for the field's response): 18 s on 16 vCPUs (AMD EPYC).", "pydefect, finite-size charge corrections, 13 runs: 2 to 3 s each on 4 vCPUs (AMD EPYC), summing to 31 s.", "Its runs, timed or not, include those on the perfect crystal, and the semilocal search for the defect's structures."]}}